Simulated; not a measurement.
{"material": "amorphous SiO₂/largely crystalline HfO₂ with an oxide layer of 75% Nb and 25% Li", "family": "dipole layers between amorphous silica and largely crystalline hafnia", "design": {"dopant": "Li", "codopant": "Nb", "share": 75}, "added_cations_1e14_per_cm2": {"Li": 1.81, "Nb": 5.44}, "method": "Learned potentials made this structure. NEP89 quenched the two films, and PET-MAD relaxed them, and then, with every mass set to 25 u, melted the middle of the stack at 5000 K, held it at 3200 K for 4.5 ps, cooled it to 1400 K in 9 ps and then to 100 K, and relaxed it. r²SCAN at 500 eV (PAW, Γ point, dipole correction) then relaxed it for up to 12 steps, towards 0.12 eV/Å. Atoms tagged 0 stayed where the potentials put them, and those tagged 2 moved as one body. The undoped stacks' and crystalline oxides' values were calculated beforehand in the DFT code, with the same PAW files. A threshold shift is the vacuum step of a blank, which is the same stack with a layer of HfO₂, less this stack's.", "check_against_measurements": "This method missed its check: for six elements, differences between mean shifts were 0.32 V off, where 0.25 was allowed and predicting no change gives 0.44. That supports a large change's direction, and not its size. The other quantities are unchecked. No measured shift was compared for Li. No measured shift was compared for Nb.", "limits": "There is no silicon channel, gate metal or fixed charge, and the layer was put at the interface by hand. The potentials have no explicit long-range electrostatics. PET-MAD's energies favour large dipoles more than r²SCAN's do, so it probably exaggerates differences between layers. The slab's free faces can set its gap. The melt's height is fixed by an assumed volume for each oxide, which the added thickness mostly repeats.", "note": "This is one small glass. Its step scatters from glass to glass by 0.6 to 1.2 V, depending on the layer, so only the mean of many is a prediction. A state's shares are as the DFT code divides it among the atoms, and another division would give other shares.", "zero_of_the_shifts": "The blank only adds HfO₂ to HfO₂, which should shift nothing, yet its vacuum step lies 0.26 ± 0.05 V from that of the stack with no layer, for an unknown cause. So the zero of these shifts is unsure by about that much, and those from the blank were mostly more negative than the measured ones.", "threshold_shift_of_all_cells_V": {"mean": -0.38, "standard_error": 0.066, "cells": 128, "mean_from_the_stack_with_no_layer": -0.116}, "r2SCAN": {"vacuum_step_hafnia_less_silica_eV": -2.798, "slab_gap_eV": 0.876, "highest_filled_state_shares": {"O": 0.94, "Si": 0.06, "Hf": 0.0, "Nb": 0.0, "Li": 0.0}, "lowest_empty_state_shares": {"O": 0.31, "Si": 0.0, "Hf": 0.06, "Nb": 0.63, "Li": 0.0}, "threshold_shift_V": 1.41, "largest_force_left_eV_per_angstrom": 0.104, "dopants": {"Li": {"effective_coordination_number": 3.18, "oxygen_bond_angstrom": 1.99, "share_of_its_oxygens_on_Si": 0.29, "share_of_its_oxygens_on_Hf": 0.43}, "Nb": {"effective_coordination_number": 4.36, "oxygen_bond_angstrom": 1.898, "share_of_its_oxygens_on_Si": 0.04, "share_of_its_oxygens_on_Hf": 0.77}}, "Si_O_Si_bridges": 46, "oxygens_on_one_Si": 4, "O_O_bonds": 0}, "structure_from_the_learned_potentials": {"cell_angstrom": [10.5, 10.5, 29.0], "elements": "O O O Si O O Si Si O O O O O O Si O O Si Si O O O Si O O Si Si Si Si O O O Si Si O O O O O O O O O Si O Si O O O O O O Si Si Si O Si O Si O Si O O Si O Si Si O O O O O O O Hf O O O Hf O O O Hf O O O O Hf Hf Hf O Hf Hf Hf O Hf Hf O Hf O Hf Hf O O O Hf Hf O O O O O Hf O O O Hf O O O Hf Hf O Hf O Hf Hf O O O O O O O O O Hf O O O O O O O Nb Nb O O O Nb Nb O O O O Li O O O O O Nb Nb O O Li O O", "tags": "001010111011001110000110000011110101011110001100110011000111111100001100212122211211121222112121112111212212211112122212222121111112221122221212111111111111111111111111", "positions_angstrom": [[1.993, 1.491, 8.725], [4.124, 2.274, 7.328], [1.923, 9.401, 12.133], [9.264, 4.665, 5.804], [8.606, 8.971, 9.913], [5.684, 2.677, 5.297], [4.548, 9.788, 9.387], [3.832, 4.194, 10.88], [8.115, 0.981, 10.06], [8.797, 4.752, 7.358], [7.074, 4.808, 19.949], [0.94, 5.734, 9.551], [2.145, 7.383, 7.788], [10.11, 0.345, 8.48], [6.445, 5.456, 10.33], [10.024, 8.482, 12.39], [3.571, 3.684, 9.402], [0.971, 0.713, 7.717], [4.201, 2.12, 5.722], [4.209, 0.537, 5.36], [8.827, 8.846, 5.813], [4.51, 2.982, 11.676], [8.685, 10.349, 9.047], [0.707, 1.694, 6.435], [6.186, 9.282, 5.793], [2.077, 8.446, 6.555], [9.853, 7.606, 6.123], [4.667, 9.713, 6.181], [4.768, 1.412, 11.494], [3.814, 0.762, 12.695], [7.547, 4.893, 11.397], [6.579, 4.582, 8.966], [0.854, 7.152, 8.753], [8.848, 3.949, 11.169], [7.365, 2.613, 7.427], [3.583, 5.325, 15.178], [4.688, 10.034, 7.769], [3.468, 8.773, 9.857], [1.338, 6.776, 11.976], [0.705, 8.273, 9.951], [1.107, 1.151, 13.258], [10.065, 7.369, 7.749], [2.804, 2.816, 5.149], [7.881, 3.848, 8.345], [4.403, 0.835, 10.06], [7.882, 1.209, 11.633], [1.689, 9.894, 7.16], [1.978, 3.761, 7.426], [10.24, 4.637, 11.613], [6.848, 6.95, 9.94], [3.549, 8.567, 5.88], [7.71, 10.076, 7.817], [2.328, 0.095, 13.104], [1.092, 5.416, 11.144], [2.926, 2.761, 8.295], [8.186, 3.61, 5.13], [1.425, 3.113, 6.041], [6.041, 9.432, 10.008], [8.626, 9.039, 12.919], [7.357, 8.377, 12.099], [7.173, 8.422, 10.46], [8.635, 2.593, 12.063], [6.303, 1.182, 11.97], [0.902, 8.28, 11.558], [9.304, 6.249, 5.387], [7.235, 2.443, 5.805], [7.643, 9.903, 6.206], [7.726, 0.898, 5.514], [8.868, 3.527, 9.6], [2.395, 4.536, 11.519], [0.268, 4.088, 5.47], [0.856, 7.983, 5.572], [8.364, 4.809, 23.817], [9.268, 1.304, 20.22], [1.82, 3.056, 23.441], [6.506, 2.682, 18.811], [8.361, 1.31, 23.813], [0.348, 10.057, 22.056], [9.734, 8.306, 22.342], [9.217, 6.146, 18.136], [5.303, 2.854, 14.342], [0.346, 3.058, 22.054], [5.568, 4.673, 18.582], [6.223, 1.054, 16.405], [6.25, 6.669, 18.568], [3.071, 10.064, 21.858], [1.229, 4.748, 16.651], [1.82, 10.057, 23.443], [1.82, 6.556, 23.437], [7.071, 6.557, 23.445], [10.34, 6.874, 15.626], [0.265, 4.777, 18.508], [4.486, 8.309, 22.339], [2.798, 9.925, 19.832], [3.114, 8.309, 23.809], [8.382, 9.917, 19.638], [8.05, 6.614, 19.74], [9.47, 8.299, 20.139], [7.067, 3.056, 23.442], [9.862, 3.472, 14.486], [8.247, 3.11, 19.74], [4.836, 0.959, 14.822], [0.671, 1.308, 23.869], [2.842, 10.202, 14.6], [3.114, 4.806, 23.808], [9.734, 1.307, 22.342], [7.426, 9.896, 15.91], [5.923, 8.311, 23.87], [5.596, 3.056, 22.051], [4.099, 3.197, 18.168], [0.531, 9.345, 16.703], [0.703, 1.56, 16.115], [5.108, 1.331, 18.059], [3.073, 6.559, 21.853], [7.015, 8.386, 20.044], [5.599, 6.559, 22.055], [4.482, 1.306, 22.342], [0.673, 4.81, 23.867], [2.761, 7.951, 16.167], [8.322, 10.057, 21.858], [7.069, 10.057, 23.441], [9.732, 4.808, 22.342], [8.364, 8.307, 23.815], [2.932, 3.22, 19.777], [0.673, 8.304, 23.868], [2.684, 6.709, 19.782], [2.437, 9.908, 16.573], [8.69, 0.892, 15.137], [1.551, 0.321, 18.501], [4.25, 8.231, 20.118], [5.924, 8.68, 16.789], [8.321, 6.557, 21.859], [0.349, 6.556, 22.048], [5.922, 4.807, 23.866], [1.173, 2.807, 18.905], [9.542, 4.733, 20.232], [4.485, 4.807, 22.337], [5.92, 1.306, 23.868], [3.067, 3.053, 21.854], [3.113, 1.309, 23.817], [4.26, 4.817, 20.231], [8.318, 3.061, 21.857], [1.689, 8.369, 20.088], [5.6, 10.058, 22.049], [5.372, 4.656, 14.936], [10.107, 7.748, 17.139], [9.427, 3.162, 18.038], [4.924, 5.393, 10.886], [5.985, 9.932, 14.447], [10.143, 1.749, 14.451], [0.066, 1.484, 17.878], [6.169, 5.91, 13.983], [3.92, 1.314, 20.068], [9.04, 0.462, 17.915], [1.204, 6.791, 18.127], [10.371, 5.065, 15.19], [8.316, 8.734, 14.46], [3.695, 1.106, 16.495], [3.732, 6.06, 18.016], [8.431, 8.646, 17.45], [6.411, 10.384, 18.902], [5.661, 8.526, 18.587], [2.563, 6.136, 16.543], [3.929, 9.724, 18.143], [1.725, 4.957, 19.926], [6.378, 7.869, 13.833], [6.103, 4.651, 16.627], [8.67, 0.143, 12.564]]}, "structure_after_r2SCAN": {"cell_angstrom": [10.5, 10.5, 29.0], "elements": "O O O Si O O Si Si O O O O O O Si O O Si Si O O O Si O O Si Si Si Si O O O Si Si O O O O O O O O O Si O Si O O O O O O Si Si Si O Si O Si O Si O O Si O Si Si O O O O O O O Hf O O O Hf O O O Hf O O O O Hf Hf Hf O Hf Hf Hf O Hf Hf O Hf O Hf Hf O O O Hf Hf O O O O O Hf O O O Hf O O O Hf Hf O Hf O Hf Hf O O O O O O O O O Hf O O O O O O O Nb Nb O O O Nb Nb O O O O Li O O O O O Nb Nb O O Li O O", "tags": "001010111011001110000110000011110101011110001100110011000111111100001100212122211211121222112121112111212212211112122212222121111112221122221212111111111111111111111111", "positions_angstrom": [[1.993, 1.491, 8.725], [4.124, 2.274, 7.328], [1.964, 9.305, 12.199], [9.264, 4.665, 5.804], [8.616, 8.953, 9.905], [5.684, 2.677, 5.297], [4.528, 9.784, 9.39], [3.848, 4.172, 10.884], [8.13, 0.94, 10.1], [8.797, 4.752, 7.358], [7.08, 4.702, 19.978], [0.938, 5.726, 9.545], [2.145, 7.383, 7.788], [10.11, 0.345, 8.48], [6.454, 5.437, 10.337], [10.042, 8.49, 12.384], [3.587, 3.667, 9.408], [0.971, 0.713, 7.717], [4.201, 2.12, 5.722], [4.209, 0.537, 5.36], [8.827, 8.846, 5.813], [4.51, 2.964, 11.706], [8.69, 10.334, 9.044], [0.707, 1.694, 6.435], [6.186, 9.282, 5.793], [2.077, 8.446, 6.555], [9.853, 7.606, 6.123], [4.667, 9.713, 6.181], [4.788, 1.396, 11.506], [3.831, 0.725, 12.707], [7.556, 4.862, 11.401], [6.58, 4.569, 8.974], [0.854, 7.152, 8.753], [8.852, 3.918, 11.159], [7.365, 2.613, 7.427], [3.583, 5.233, 15.241], [4.688, 10.034, 7.769], [3.433, 8.839, 9.903], [1.307, 6.726, 11.999], [0.707, 8.251, 9.967], [1.13, 1.057, 13.301], [10.065, 7.369, 7.749], [2.804, 2.816, 5.149], [7.881, 3.848, 8.345], [4.462, 0.852, 10.059], [7.89, 1.183, 11.662], [1.689, 9.894, 7.16], [1.978, 3.761, 7.426], [10.251, 4.59, 11.6], [6.88, 6.925, 9.962], [3.549, 8.567, 5.88], [7.71, 10.076, 7.817], [2.369, 0.027, 13.119], [1.095, 5.383, 11.128], [2.926, 2.761, 8.295], [8.186, 3.61, 5.13], [1.425, 3.113, 6.041], [6.039, 9.404, 9.996], [8.641, 9.014, 12.923], [7.37, 8.383, 12.095], [7.176, 8.413, 10.445], [8.639, 2.573, 12.072], [6.316, 1.159, 12.021], [0.925, 8.24, 11.563], [9.304, 6.249, 5.387], [7.235, 2.443, 5.805], [7.643, 9.903, 6.206], [7.726, 0.898, 5.514], [8.865, 3.495, 9.596], [2.404, 4.515, 11.512], [0.268, 4.088, 5.47], [0.856, 7.983, 5.572], [8.353, 4.707, 23.856], [9.258, 1.206, 20.272], [1.808, 2.954, 23.48], [6.52, 2.586, 18.83], [8.35, 1.208, 23.851], [0.337, 9.955, 22.094], [9.723, 8.204, 22.381], [9.226, 6.053, 18.182], [5.288, 2.756, 14.403], [0.335, 2.956, 22.092], [5.575, 4.576, 18.604], [6.225, 0.938, 16.437], [6.265, 6.565, 18.606], [3.06, 9.962, 21.896], [1.215, 4.665, 16.672], [1.809, 9.955, 23.482], [1.809, 6.454, 23.475], [7.06, 6.455, 23.483], [10.347, 6.79, 15.669], [0.281, 4.679, 18.538], [4.475, 8.207, 22.378], [2.786, 9.824, 19.862], [3.103, 8.207, 23.848], [8.374, 9.816, 19.664], [8.048, 6.509, 19.775], [9.468, 8.204, 20.171], [7.056, 2.954, 23.48], [9.895, 3.338, 14.513], [8.259, 3.008, 19.766], [4.826, 0.855, 14.84], [0.66, 1.206, 23.908], [2.887, 10.143, 14.623], [3.103, 4.704, 23.846], [9.723, 1.205, 22.38], [7.42, 9.794, 15.911], [5.912, 8.209, 23.908], [5.585, 2.954, 22.09], [4.108, 3.102, 18.205], [0.54, 9.236, 16.791], [0.704, 1.396, 16.113], [5.13, 1.237, 18.079], [3.062, 6.457, 21.892], [7.016, 8.281, 20.073], [5.588, 6.457, 22.094], [4.47, 1.204, 22.38], [0.662, 4.708, 23.906], [2.741, 7.868, 16.164], [8.311, 9.956, 21.897], [7.058, 9.955, 23.48], [9.721, 4.706, 22.381], [8.353, 8.205, 23.854], [2.939, 3.12, 19.805], [0.662, 8.202, 23.906], [2.688, 6.609, 19.814], [2.435, 9.827, 16.588], [8.692, 0.812, 15.237], [1.546, 0.24, 18.551], [4.253, 8.131, 20.166], [5.906, 8.584, 16.832], [8.31, 6.455, 21.898], [0.338, 6.455, 22.086], [5.911, 4.705, 23.905], [1.204, 2.727, 18.886], [9.548, 4.626, 20.269], [4.474, 4.705, 22.376], [5.909, 1.205, 23.906], [3.056, 2.951, 21.893], [3.102, 1.207, 23.856], [4.262, 4.718, 20.266], [8.307, 2.959, 21.896], [1.696, 8.267, 20.151], [5.589, 9.956, 22.087], [5.364, 4.561, 14.96], [10.092, 7.653, 17.185], [9.437, 3.065, 18.075], [4.938, 5.371, 10.903], [5.986, 9.83, 14.47], [10.116, 1.618, 14.428], [0.08, 1.383, 17.882], [6.183, 5.784, 13.992], [3.916, 1.208, 20.107], [9.051, 0.375, 17.965], [1.212, 6.694, 18.172], [10.389, 4.967, 15.193], [8.342, 8.673, 14.466], [3.708, 1.009, 16.548], [3.732, 5.994, 18.043], [8.42, 8.562, 17.504], [6.398, 10.278, 18.949], [5.656, 8.417, 18.618], [2.542, 6.067, 16.568], [3.89, 9.573, 18.167], [1.732, 4.855, 19.965], [6.363, 7.756, 13.741], [6.095, 4.561, 16.655], [8.684, 0.147, 12.645]]}, "run_times": ["melt and quench of 2 cells with the learned potential PET-MAD, 64 runs (168 atoms): 2,368 to 6,025 s each on 4 vCPUs (AMD EPYC, Intel Xeon).", "r²SCAN relaxation, 128 runs (168 atoms): 86 to 1,017 s each on 16 vCPUs (AMD EPYC, Intel Xeon).", "HSE06 single point, 4 runs (168 atoms): 381 to 480 s each on 16 vCPUs (AMD EPYC)."]}